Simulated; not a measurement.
{"formula": "NaMg2InF8", "space_group": "Cmmm", "property": "relaxed structure and formation energy", "method": {"name": "r²SCAN", "program": "dft", "known_error": "On oxides and halides in our tests, it missed measured formation enthalpies by 0.07 eV per atom and volumes by 1% on average. Its competing phases and elements may have used any of our builds. Put on one zero, their energies agreed within 0.13 meV per atom in nine of ten, but about one magnetic run in fifty ended in another state."}, "notes": ["A learned potential took the relaxation's first steps, and DFT finished it. No distortion of lower symmetry was looked for, except any that an order of spins or orbitals brings, so the crystal may be unstable against one.", "The hull is built from a list of measured and predicted phases of these elements, in the same method. Most of those were relaxed by a learned potential and then loosely by DFT, which in a few left the potential's cell as it was.", "A label such as F1 counts that element's sites, in the structure's order.", "The formation energy is relative to bcc Na, hcp Mg, tetragonal In and F₂ molecules.", "Our list of phases has no other structure of this formula, so none was compared.", "The gap of a halide in r²SCAN is typically 25 to 35% too narrow, by our tests."], "structure": {"cell": {"a": 6.805, "b": 6.86, "c": 6.364}, "sites": [["Na", "2a", 0, 0, 0], ["Mg", "4l", 0, 0.5, 0.2392], ["In", "2d", 0, 0, 0.5], ["F", "4i", 0, 0.3183, 0], ["F", "4j", 0, 0.3102, 0.5], ["F", "8o", 0.2113, 0, 0.2685]], "relaxed_in": "r²SCAN", "before_relaxation": {"source": "a calculated one from the Alexandria database", "space_group": "Cmmm", "cell": {"a": 6.905, "b": 6.98, "c": 6.475}, "sites": [["Na", "2a", 0, 0, 0], ["Mg", "4l", 0, 0.5, 0.2389], ["In", "2d", 0, 0, 0.5], ["F", "4i", 0, 0.3193, 0], ["F", "4j", 0, 0.31, 0.5], ["F", "8o", 0.2112, 0, 0.2692]]}}, "values": {"formation_energy_eV_per_atom": -3.339, "energy_above_hull_meV_per_atom": 28, "cohesive_energy_eV_per_atom": 4.5, "band_gap_eV": 5.85, "gap_is_direct": true, "least_direct_gap_eV": 5.85, "density_g_per_cm3": 3.78, "volume_Å3_per_atom": 12.38, "magnetic_order": "none", "dimensions_of_bonding": 3, "is_polar": false, "nearest_neighbours_Å": {"Mg–F": 1.97, "In–F": 2.06, "Na–F": 2.18}, "neighbours": {"Na": "6 F (2 at 2.18 and 4 at 2.23 Å) [NaF₆ octahedron, angles 80 to 100°]", "Mg": "6 F (4 at 1.97 and 2 at 2.11 Å) [MgF₆ octahedron, angles 76 to 103°]", "In": "6 F (4 at 2.06 and 2 at 2.13 Å) [InF₆ octahedron]", "F1": "2 Mg at 1.97 Å (101° apart) and 1 Na at 2.18 Å", "F2": "2 Mg at 2.11 Å and 1 In at 2.13 Å", "F3": "1 Mg at 1.97 Å, 1 In at 2.06 Å and 1 Na at 2.23 Å"}, "shortest_distances_of_other_pairs_Å": {"Mg–Mg": 3.04, "Na–In": 3.18, "Na–Mg": 3.73, "Mg–In": 3.79}, "lowest_mixture_of_other_formulas": [{"formula": "MgF2", "space_group": "P4_2/mnm", "share_of_atoms": 0.5, "formation_energy_eV_per_atom": -3.835, "structure_is_from": "the Materials Project"}, {"formula": "NaInF4", "space_group": "P2_1", "share_of_atoms": 0.5, "formation_energy_eV_per_atom": -2.9, "structure_is_from": "our own calculations"}], "energy_above_that_mixture_meV_per_atom": 28}, "notes_on_the_results": {"notes": ["Through its 6 F, Na shares edges with 2 In, and corners with 8 Mg. Through its 6 F, Mg shares edges with 2 Mg, and corners with 4 Na and 4 In. Through its 6 F, In shares edges with 2 Na, and corners with 8 Mg.", "No moments survive from a start with parallel spins.", "The band gap is direct, at Γ. The valence bands are as high at the zone-boundary point k = (0, 0, 0.5), to within 0.01 eV. Here k is in the reciprocal axes of the conventional cell."]}, "run_times": {"relaxation_and_ground_state": ["The learned potential PET-MAD, first guess at the structure, which DFT may not use (12 atoms): 18 s on 4 vCPUs (AMD EPYC).", "r²SCAN single point, 2 runs (12 atoms): 13 s (256 k-points) and 18 s (72 k-points, spin-polarised) on 4 vCPUs (Intel Xeon).", "r²SCAN relaxation (12 atoms, 72 k-points, 5 steps): 13 s on 4 vCPUs (Intel Xeon).", "r²SCAN single point with band energies, 2 runs (12 atoms, 72 k-points): 9 s (bands at 20 k-points) and 15 s (bands at 91 k-points) on 4 vCPUs (Intel Xeon).", "Together these used 5.7 vCPU-minutes."]}}